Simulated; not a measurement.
{"formula": "SrPtAu2In", "space_group": "Imm2", "property": "Mössbauer parameters", "of": {"nucleus": "197Au"}, "method": {"name": "r²SCAN", "program": "dft", "known_error": "Those of linear gold(I) were 11 to 38% too small, and those of square-planar gold(III) up to 1.9 mm/s off, most of all where the measured one is near zero."}, "notes": ["Spin–orbit coupling is left out, which can move the gradients at and beside Pt, Au and In. In our tests it moved some heavy elements' by next to nothing, and Bi's in Bi₂Se₃ by over half.", "Where the asymmetry is near 1, the signs and Vzz's axis say little.", "The line was fitted to shifts from −1.47 to +2.45 mm/s, so one outside that range may be further off."], "values": {"sites": {"Au1": {"isomer_shift_mm_per_s": null, "quadrupole_splitting_mm_per_s": -2.63, "Vzz_1e21_V_per_m2": -24.7, "asymmetry": 0.19, "Vzz_axis": "along c (towards a neighbouring Pt)"}, "Au2": {"isomer_shift_mm_per_s": null, "quadrupole_splitting_mm_per_s": -1.04, "Vzz_1e21_V_per_m2": -8.7, "asymmetry": 0.88, "Vzz_axis": "along b"}}}, "structure": {"cell": {"a": 4.082, "b": 4.416, "c": 12.626}, "sites": [["Sr", "2a", 0, 0, 0], ["Pt", "2a", 0, 0, 0.4043], ["Au", "2a", 0, 0, 0.614], ["Au", "2b", 0, 0.5, 0.2725], ["In", "2b", 0, 0.5, 0.7584]], "relaxed_in": "r²SCAN", "starting_structure": "a calculated one from the Alexandria database"}, "ground_state": {"method": "r²SCAN", "program": "dft", "energy_above_hull_meV_per_atom": 98, "magnetic_order": "none"}, "notes_on_the_results": {"notes": ["The parameters are for atoms at rest. Velocities are for the γ ray of 77.3 keV. The splitting has the sign of eQVzz, for the ground level's tabulated quadrupole moment Q of +547 mb (Stone, IAEA, INDC(NDS)-0833, 2021). A site's number counts its element's sites in the structure's order.", "At Au1 the isomer shift comes out as +4.27 mm/s.", "At Au2 the isomer shift comes out as +2.35 mm/s.", "By Löwdin's projections in the DFT code, Au1's d orbitals hold 9.68 electrons, and dxy + dx²−y² − (dxz + dyz)/2 − dz² is +0.04, with z along the axis of Vzz; Au2's d orbitals hold 9.71 electrons, and dxy + dx²−y² − (dxz + dyz)/2 − dz² is +0.03, with z along the axis of Vzz. These counts move charge from anions to cations, so they compare only between sites with like neighbours, and to about 0.03 electron. A positive imbalance makes Vzz more positive, but uneven p orbitals, which aren't counted, often outweigh it.", "The isomer shift is against a source in Pt, from the density at the nucleus by a straight line that is fitted to the measured shifts of 12 sites. It misses those by nearly a fifth of their range, so the shift isn't given as a value."]}, "run_times": {"this_property": ["r²SCAN single point with electric field gradients (5 atoms, 3,840 k-points): 5.6 min on 4 vCPUs (Intel Xeon).", "r²SCAN single point with electric field gradients on a coarser k-mesh as a check (5 atoms, 1,875 k-points): 46 s on 4 vCPUs (Intel Xeon).", "r²SCAN single point (5 atoms, 768 k-points): 37 s on 4 vCPUs (AMD EPYC).", "Together these used 28 vCPU-minutes."]}}